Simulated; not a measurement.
{"formula": "Sc2HfRh3Ge3", "space_group": "Amm2", "property": "plasma frequency and Fermi velocity", "method": {"name": "r²SCAN", "program": "The DFT code and BoltzTraP2 26.3.1", "known_error": "In our tests on 28 metals, its plasma frequencies missed the measured ones by 13% in the median and were mostly too high, most of all in the magnets Fe and FeSn, at 1.7 and 2.6 times the measured."}, "notes": ["BoltzTraP2 interpolated the bands from 253 irreducible k-points. The sums over the Fermi surface are at 300 K, without spin–orbit coupling. The plasma frequency is Drude's, unscreened. All electrons are taken to have one mean free path λ, which isn't calculated. Correlations that make electrons heavier are left out."], "structure": {"cell": {"a": 3.863, "b": 11.476, "c": 6.643}, "sites": [["Sc", "4d", 0, 0.2111, 0], ["Hf", "2a", 0, 0, 0.3671], ["Rh", "2b", 0.5, 0, 0.0348], ["Rh", "4e", 0.5, 0.1209, 0.6637], ["Ge", "2a", 0, 0, 0.7906], ["Ge", "4e", 0.5, 0.1677, 0.288]], "relaxed_in": "r²SCAN", "starting_structure": "a calculated one from the Open Quantum Materials Database"}, "values": {"plasma_frequency_eV": 3.89, "rms_fermi_velocity_1e5_m_per_s": 4.57, "resistivity_times_mean_free_path_1e-16_ohm_m2": 15.7, "lowest_plasma_frequency_eV": 1.84, "highest_plasma_frequency_eV": 6.1, "resistivity_times_mean_free_path_along_best_axis_1e-16_ohm_m2": 6.82, "resistivity_times_mean_free_path_along_worst_axis_1e-16_ohm_m2": 52.8}, "ground_state": {"method": "r²SCAN", "program": "dft", "energy_above_hull_meV_per_atom": 0, "magnetic_order": "none"}, "notes_on_the_results": {"notes": ["The plasma frequency is 6.10 eV along a, 2.16 along c and 1.84 along b, with a root mean square of 3.89. On their own k-mesh, these sums have 0.45 states per eV and atom at the Fermi level.", "The resistivity times λ is 6.82 × 10⁻¹⁶ Ω m² along a, 40.0 along c and 52.8 along b, with a harmonic mean of 15.7."]}, "run_times": {"this_property": ["r²SCAN single point with band energies (9 atoms, 300 k-points, bands at 92 k-points): 33 s on 4 vCPUs (AMD EPYC).", "r²SCAN single point with band energies, 2 runs (9 atoms, 300 k-points): 17 s (bands at 253 k-points) and 25 s (bands at 320 k-points) on 16 vCPUs (AMD EPYC).", "BoltzTraP2, band interpolation and Boltzmann transport, 2 runs (9 atoms, 6 bands): 3 s (92 irreducible k-points) and 5 s (253 irreducible k-points) on 4 vCPUs (AMD EPYC).", "Together these used 14 vCPU-minutes."]}}